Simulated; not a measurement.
{"material": "amorphous Al₇₇Hf₁₅Zr₈ oxide", "family": "amorphous high-κ oxides", "design": {"base": "Al", "second": "Zr", "second_percent": 8, "third": "Hf", "third_percent": 15, "fourth": null, "fourth_percent": 0, "nitrogen": 0}, "nominal_atomic_percent": {"Al": 29.45, "Hf": 5.74, "O": 61.76, "Zr": 3.06}, "method": "The learned potential PET-MAD-S 1.6 cooled 6 melts of about 102 atoms (starting temperature 3000 to 3500 K) at 66 to 77 K/ps, with its pressure corrected to DFT's, to 45% of their starting temperature, and then to 300 K in a few ps. r²SCAN+rVV10 then relaxed each glass's atoms and volume at 0 K. Springs kept the hot anions from pairing. So fast a quench leaves more disorder than a real glass has, and the composition may really crystallise or unmix. VASP then calculated the cells in r²SCAN+rVV10 at one k-point, without spin. A cell counts as relaxed if no force is over 0.15 eV/Å. A learned potential proposes how the ions follow a strain or a field, and directions in which it slides are pinned. That can leave one cell's modulus a fifth too high. The moduli are Voigt's averages, an upper bound. Neighbours are counted within 1.32 times the cation's usual distance to its three nearest anions, and their means are over the cations. The mean bond length averages each kind of bond's median. The formation energy is from the elements' crystals and molecules, whose runs had their own cutoff and k-meshes, with no correction. The electrons' responses are plain r²SCAN's. The spectrum is of independent electrons on a finer mesh, with the empty bands raised by HSE06's shift. Tauc's line is fitted where α is 30,000 to 200,000 per cm, and no gap is given where it ends well below the cells' lowest transitions. The index is at 633 nm, from ε∞ in a finite field, with that spectrum's dispersion.", "check_against_measurements": {"summary": "Against measurements on dense films and bulk glasses of oxides and oxynitrides, this method's mean error, and its root-mean-square error in a change, were: density 1% low and 5% (45 cases); Young's modulus 18% low and 21% (29 cases); index 1% high and 3% (34 cases); dielectric constant κ 3% low and 37% (76 cases); Tauc gap 13% low and 23% (31 cases, and 1 with no value). Over amorphous materials of all sorts, they were 1% high and 2% for 50 bond lengths, and 1% high and 13% for 53 coordination numbers. No formation energy or thermal conductivity was compared.", "properties": {"density": {"bar": "met", "least_change_taken_as_resolved": "12%"}, "Young's modulus": {"bar": "missed, with an error in a change of 21% (23% among films), against a bar of 11% and 64% for predicting no change", "least_change_taken_as_resolved": "26%"}, "refractive index": {"bar": "missed, with an error in a change of 4.1% among films, against a bar of 3.5% and 19% for predicting no change", "least_change_taken_as_resolved": "7%"}, "dielectric constant κ": {"bar": "missed, with an error in a change of 37% (45% among films), against a bar of 15% and 90% for predicting no change", "least_change_taken_as_resolved": "57%"}, "Tauc gap": {"bar": "missed, with an error in a change of 23%, against a bar of 9% and 39% for predicting no change", "least_change_taken_as_resolved": "26%"}, "mean bond length": {"bar": "missed, with an error in a change of 2.7% among films, against a bar of 2% and 22% for predicting no change", "least_change_taken_as_resolved": "4%"}, "mean coordination number": {"bar": "missed, with an error in a change of 13% (15% among films), against a bar of 10% and 69% for predicting no change", "least_change_taken_as_resolved": "17%"}}}, "density_g_per_cm3": {"mean": 4.612, "standard_error": 0.049, "cells": 6}, "youngs_modulus_gpa": {"mean": 163.98, "standard_error": 4.606, "cells": 6}, "refractive_index": {"mean": 1.809, "standard_error": 0.007, "cells": 4}, "static_dielectric_constant": {"mean": 11.657, "standard_error": 0.424, "cells": 4}, "tauc_gap_ev": {"mean": 5.559, "standard_error": 0.091, "cells": 4}, "mean_coordination": {"mean": 5.06, "standard_error": 0.052, "cells": 6}, "mean_bond_length_angstrom": {"mean": 1.898, "standard_error": 0.003, "cells": 6}, "formation_energy_ev_per_atom": {"mean": -3.347, "standard_error": 0.006, "cells": 6}, "reuss_lower_bound_on_youngs_modulus_gpa": 154.797, "neighbours": {"Al": {"O": {"number": 4.661, "median_distance_angstrom": 1.811}}, "Hf": {"O": {"number": 6.486, "median_distance_angstrom": 2.109}}, "O": {"Al": {"number": 2.22, "median_distance_angstrom": 1.811}, "Hf": {"number": 0.601, "median_distance_angstrom": 2.109}, "Zr": {"number": 0.312, "median_distance_angstrom": 2.113}}, "Zr": {"O": {"number": 6.211, "median_distance_angstrom": 2.113}}}, "spectrum": {"note": "Near and below the gap it includes the defect states that so fast a quench leaves.", "photon_energy_ev": [4.6, 5.1, 5.6, 6.1, 6.6, 7.1, 7.6, 8.1, 8.6], "epsilon_2": [0.001, 0.006, 0.03, 0.182, 0.545, 1.104, 1.721, 2.209, 2.496]}, "notes_on_the_results": {"remarks": ["HSE06's highest filled and lowest empty levels at Γ, which may be a defect's, lie 5.74, 5.21, 4.59, 5.39 eV apart in the cells. It puts the six levels on each side of the gap 1.20 eV further apart, on average, than r²SCAN does.", "Tauc's line is fitted to the cells' mean r²SCAN spectrum of independent electrons, raised by that much, where α is 30,000 to 200,000 cm⁻¹. α first reaches 10,000 cm⁻¹ at 5.85 eV and 100,000 cm⁻¹ at 6.70 eV.", "The cells' own indices are 1.813, 1.798, 1.826, 1.799, and those cells' mean density is 4.660 g/cm³."]}, "run_times": ["melt and quench on the learned potential PET-MAD-S 1.6 (with VASP's single points, to correct its pressure), 6 runs (102 atoms): 6,237 to 6,448 s each on 4 vCPUs (AMD EPYC).", "r²SCAN+rVV10 relaxation in VASP, 6 runs (102 atoms): 287 to 379 s each on 16 vCPUs (AMD EPYC).", "r²SCAN response to a field in VASP, 4 runs (102 atoms): 885 to 1,290 s each on 16 vCPUs (AMD EPYC).", "r²SCAN+rVV10 force constants in VASP, 4 runs (102 atoms): 597 to 970 s each on 16 vCPUs (AMD EPYC, Intel Xeon).", "r²SCAN+rVV10 elastic constants in VASP, 6 runs (102 atoms): 370 to 1,185 s each on 16 vCPUs (AMD EPYC).", "HSE06 levels in VASP, 4 runs (102 atoms): 112 to 199 s each on 16 vCPUs (AMD EPYC, Intel Xeon).", "r²SCAN optical spectrum in VASP, 4 runs (102 atoms): 385 to 806 s each on 16 vCPUs (AMD EPYC)."]}